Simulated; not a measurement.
{"formula": "ZnAl2Te4", "space_group": "I-4", "property": "point defect", "of": {"defect": "Si on Al's site", "site": ["Al", "2c", 0, 0.5, 0.25]}, "method": {"name": "r²SCAN+rVV10 supercell at one k-point, searched from several starting structures in PBEsol, corrected for its size, and set against HSE06's band edges", "program": "VASP 6.6.1, with our DFT code for the band edges and the permittivity, and pydefect 0.10.1 for the correction", "known_error": "Twenty donors' levels were 0.15 eV from measured ones on average, but the seven deeper than 0.1 eV were 0.4 off and the worst 1.4; formation energies were 0.5 eV off for Schottky and Frenkel pairs, nearly all in halides, and a like calculation of neutral oxygen vacancies was 0.8 eV off."}, "notes": ["The remaining notes are on the crystal's structure and ground state.", "The gap in r²SCAN+rVV10 is typically 20 to 30% too narrow, by our tests.", "With spin–orbit coupling a gap in r²SCAN+rVV10 is usually too narrow, so it needn't be nearer the real one than the gap without."], "caution": "Some of these results are doubtful; see the notes after them.", "structure": {"cell": {"a": 6, "c": 11.829}, "sites": [["Zn", "2a", 0, 0, 0], ["Al", "2b", 0, 0, 0.5], ["Al", "2c", 0, 0.5, 0.25], ["Te", "8g", 0.2349, 0.2617, 0.6328]], "relaxed_in": "r²SCAN+rVV10", "starting_structure": "a calculated one from the Materials Project"}, "values": {"host_band_gap_eV": 2.44, "stable_charges": null, "transition_levels": [{"charges": "+1/0", "above_valence_band_eV": null, "below_conduction_band_eV": null}, {"charges": "0/-1", "above_valence_band_eV": null, "below_conduction_band_eV": null}], "formation_energy_with_fermi_level_at_valence_band_top_eV": {"+1": -0.42, "0": null, "-1": 3.08}, "formation_energy_with_fermi_level_in_mid_gap_eV": null, "growth_for_these_energies": {"favours_the_defect": "most", "chemical_potentials_from_elements_at_0_K_eV": {"Si": 0.0, "Al": -1.16}, "in_equilibrium_with": ["solid ZnTe from the Materials Project", "solid Si₂Te₃ from our own calculations"]}, "unpaired_electrons": {"+1": 0, "0": 1, "-1": 0}}, "ground_state": {"method": "r²SCAN+rVV10", "program": "our DFT code", "energy_above_hull_meV_per_atom": 0, "magnetic_order": "none"}, "notes_on_the_results": {"notes": ["Charges from +1 to −1 were calculated, in a supercell of 56 atoms whose images lie 12.0 Å apart. There, at one mean-value k-point, away from Γ, VASP relaxed ten defect structures with PBEsol, and then, with r²SCAN+rVV10, the best at each charge that the defect held. A relaxation stops, often at its first step in the second functional, once it is predicted to gain under 4 meV more in the first or 8 meV in the second, and that gain is counted. One that runs out of steps may have up to 50 meV left. The size correction (after Kumagai and Oba) uses a static permittivity of 9.6 to 9.8 by axis. Of two sites it is on the one that is lowest at a charge of +1, by 0.02 eV in PBEsol. Its other charges were started only there, and on another site its levels may differ.", "Aligned by the mean electrostatic potential, HSE06's valence-band top lies 0.26 eV below r²SCAN+rVV10's, and its conduction-band bottom 0.15 eV above r²SCAN+rVV10's, whose gap is 2.04 eV with the supercell's settings. These values leave out spin–orbit coupling, which narrows the ground state's gap by 0.27 eV. Unless it is said below, a deep level stays put while those edges move, so its depth changes by that edge's shift.", "The charges' crossing (+1/−1) lies 1.75 eV above the valence-band top.", "At a charge of +1, it has 4 Te at 2.55 Å, where Al had 4 Te at 2.63 Å. At a charge of −1, it has 4 Te at 2.73 to 2.85 Å, where Al had 4 Te at 2.63 Å, and lies 0.3 Å off the site. At a charge of 0 the defect has the localised electron. 26% of its orbital is on one Si, with 55% in all on four Te nearby. The Si's 4 bonds to Te, of 2.55 Å, lengthen by between 0.09 and 0.13 Å.", "The following capture's numbers are only for information, and aren't settled, since the energy of one of its two charges isn't. At a charge of 0 the defect can capture a hole from the valence-band top, which frees 1.56 eV. The atoms then move, by 3.5 amu^½ Å in mass-weighted distance, and give 0.33 eV to phonons, so the emission peaks at 1.23 eV. Of that relaxation, 0.04 eV is the correction for the cell's size, mostly for the ions' polarisation beyond it. The motion and its forces are only those within the cell. By the forces that set off that motion, the phonons' mean energy is 19 meV, and so the Huang–Rhys factor is 17. That makes the band 0.19 eV wide at half its height in the cold, and 0.31 eV at 300 K. The two states' parabolas cross 1.2 eV up, which is the classical barrier to capture without light. Any error in HSE06's gap passes into these energies.", "At a charge of 0 the electron is loosely trapped. In our tests such ones came out up to 1.1 eV deeper than in HSE06, so that charge's energy and levels aren't settled. That charge may be the lowest in mid-gap, so the energy there isn't settled.", "These numbers aren't settled, and are only for information. The charges that came out stable are +1, 0 and −1. With the Fermi level at the valence-band top, the formation energy came out at 1.13 eV at a charge of 0. A localised carrier's energy is from an orbital of the distorted cell without it, and moves with its band edge from r²SCAN to HSE06. Counted from the valence-band top, the runs put the level (+1/0) at 1.56 eV and the level (0/−1) at 1.95 eV. In mid-gap the formation energy came out at 0.80 eV.", "With the Fermi level less than 0.42 eV above the valence-band top its energy is below zero, so it would form until it had pushed the Fermi level back.", "Only the nearest neighbours are listed, so longer bonds may be left out. HSE06 often makes so wide a gap too narrow, by a few tenths of an eV or, in the widest, by over 2 eV, so levels may lie further from one edge or both than is given, and one just inside the true gap may be missed. The edges' error also passes into the formation energies of charged states, and of those with a shallow or localised carrier."]}, "run_times": {"this_property": ["Our DFT code, r²SCAN single point, 2 runs (7 atoms): 8 s (4×4×4 k-mesh) and 13 s (200 k-points) on 4 vCPUs (AMD EPYC).", "Our DFT code, r²SCAN single point with band energies, 3 runs (7 atoms): from 8 s (5×5×5 k-mesh, bands at 4 k-points) to 15 s (4×4×4 k-mesh, bands at 62 k-points) on 4 vCPUs (AMD EPYC), summing to 37 s.", "Our DFT code, HSE06 single point with band energies (7 atoms, 4×4×4 k-mesh, bands at 2 k-points): 48 s on 16 vCPUs (AMD EPYC).", "Our DFT code, r²SCAN DFPT Γ-point phonons, permittivity and Born charges with their ground state (7 atoms, 75 k-points, 7×7×7 k-mesh for the density and further k-points of its own for the field's response): 44 s on 16 vCPUs (AMD EPYC).", "pydefect, finite-size charge corrections, 14 runs: 2 to 3 s each on 4 vCPUs (AMD EPYC), summing to 38 s.", "Its runs, timed or not, include those on the perfect crystal, and any on an element, but not those behind its hull of competing phases."]}}